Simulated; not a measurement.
{"material": "amorphous Sn₀.₇Al₀.₃O₁.₈₅ on Si", "family": "amorphous insulators on silicon, germanium and other cubic channels", "design": {"channel": "Si", "host": "Sn", "guest": "Al", "share": 0.3, "nitrogen": 0}, "what": "one periodic stack of amorphous Sn₀.₇Al₀.₃O₁.₈₅ and Si(001), with two interfaces", "formula": "Al14Sn32O101Si88", "method": "A stack is periodic, with two abrupt interfaces on Si(001), and has no native oxide, interlayer, hydrogen or fixed charge. The insulator has just enough extra anions to take the electrons of the faces' cut bonds. The insulator was melted and quenched between the faces by the learned potential PET-MAD, with every mass set to 25 u, under restraints that keep the channel whole, its back bonds free of anions, the anions apart and the film unpolarised. Then r²SCAN relaxed it for up to about eight steps at one k-point, with the channel's inner planes held, and lined up the two sides by the potentials at their atoms. The insulator's edges are medians over 6 cells of the glass alone, which PET-MAD quenched and r²SCAN relaxed. They are from PBE0 with 1/ε∞ of exact exchange, in one snapshot of PET-MAD's zero-point and 300 K vibrations. The channel's edges are HSE06's at r²SCAN's lattice, with the valence edge raised as spin–orbit coupling raises r²SCAN's. The code is our DFT code, but for the channel's lattice and spin–orbit shift and the glass's ε∞, which are VASP's.", "check_against_measurements": {"summary": "This method failed its check, against internal photoemission from one group on 12 channels and photoemission from seven groups on silicon. Between channels, a change in the insulator's conduction edge over the channel's valence edge was 0.68 eV off (root mean square), where 0.5 was allowed and predicting no change gives 0.70. A change of insulator was 0.69 eV off for electrons, against 0.64, and 0.87 for holes, against 0.92. Without silica, both were about twice as far off as predicting no change. Against internal photoemission, the conduction edges of insulators other than silica lay 0.5 eV too low on silicon, on average, and 0.5 eV too high on germanium. Barriers for holes were 0.7 eV too high on average, and Al₂O₃'s and HfO₂'s on silicon 0.9 to 2.3 eV too high. Nine of the alloy channels weren't compared, SiGe among them. The channel's gap, which the barrier for electrons subtracts, is unchecked, as are the density, the permittivity and the bonds.", "properties": {}}, "caveats": ["The potential feels no long-range field, and it sets where the ions near the interface end up, and so the interface's dipole. Melting eight pairs again in r²SCAN moved their mean barriers by up to 0.7 eV, and the standard errors leave that out.", "A stack has a gap if r²SCAN gives it over 0.3 eV at its one k-point. The others are averaged in, and the mean is unsound if they are the majority.", "By our own rule, a cell is partly crystallised if its cations' strongest Bragg peak is over half a perfect crystal's. Glassy ones have 0.15 to 0.4 of it, and some lie between.", "The hybrid's gaps of these glasses can miss those of real films by about 2 eV either way. Silica's is 9.9 eV against a measured 8.9 (Afanas'ev and Stesmans, 2000)."], "this_stack": {"electron_barrier_ev": -0.869, "hole_barrier_ev": 3.494, "r2scan_gap_at_one_k_point_ev": 0.346}, "mean_of_all_stacks": {"electron_barrier_ev": null, "hole_barrier_ev": null, "percent_with_a_gap": 20.0}, "partly_crystallised": false, "strongest_bragg_peak_of_the_cations": 0.211, "mean_atom_of_the_channel_faces": {"bonds_to_insulator_anions": 2.125, "bonds_to_insulator_cations": 0.0, "bonds_along_the_face": 0.0, "share_with_under_four_bonds": 0.0}, "largest_force_left_ev_angstrom": 0.418, "quench_ps": 14.4, "structure_from_learned_potential": {"lattice_angstrom": [[10.88, 0.0, 0.0], [0.0, 10.88, 0.0], [0.0, 0.0, 31.461]], "sites_fractional": [["Si", 0.0219, 0.0091, 0.435], ["Si", 0.2244, 0.2243, 0.4338], ["Si", 0.0376, 0.5292, 0.4396], ["Si", 0.2428, 0.7437, 0.4328], ["Si", 0.5173, 0.0223, 0.4339], ["Si", 0.6814, 0.2523, 0.4566], ["Si", 0.5134, 0.5161, 0.424], ["Si", 0.7158, 0.7199, 0.4346], ["Si", 0.1251, 0.3775, 0.3928], ["Si", 0.3756, 0.1276, 0.3901], ["Si", 0.1279, 0.878, 0.3879], ["Si", 0.3756, 0.6345, 0.3856], ["Si", 0.6375, 0.3676, 0.391], ["Si", 0.887, 0.1097, 0.3878], ["Si", 0.6212, 0.8728, 0.3915], ["Si", 0.8769, 0.622, 0.3953], ["Si", 0.9996, 0.2529, 0.3478], ["Si", 0.2531, 0.0026, 0.3457], ["Si", 0.9971, 0.7489, 0.3479], ["Si", 0.2496, 0.4991, 0.3466], ["Si", 0.5022, 0.2526, 0.3471], ["Si", 0.7481, 0.9964, 0.3472], ["Si", 0.502, 0.7557, 0.3444], ["Si", 0.757, 0.4987, 0.348], ["Si", 0.125, 0.125, 0.3026], ["Si", 0.375, 0.375, 0.3026], ["Si", 0.125, 0.625, 0.3026], ["Si", 0.375, 0.875, 0.3026], ["Si", 0.625, 0.125, 0.3026], ["Si", 0.875, 0.375, 0.3026], ["Si", 0.625, 0.625, 0.3026], ["Si", 0.875, 0.875, 0.3026], ["Si", 0.0, 0.0, 0.2594], ["Si", 0.25, 0.25, 0.2594], ["Si", 0.0, 0.5, 0.2594], ["Si", 0.25, 0.75, 0.2594], ["Si", 0.5, 0.0, 0.2594], ["Si", 0.75, 0.25, 0.2594], ["Si", 0.5, 0.5, 0.2594], ["Si", 0.75, 0.75, 0.2594], ["Si", 0.125, 0.375, 0.2161], ["Si", 0.375, 0.125, 0.2161], ["Si", 0.125, 0.875, 0.2161], ["Si", 0.375, 0.625, 0.2161], ["Si", 0.625, 0.375, 0.2161], ["Si", 0.875, 0.125, 0.2161], ["Si", 0.625, 0.875, 0.2161], ["Si", 0.875, 0.625, 0.2161], ["Si", 0.0, 0.25, 0.1729], ["Si", 0.25, 0.0, 0.1729], ["Si", 0.0, 0.75, 0.1729], ["Si", 0.25, 0.5, 0.1729], ["Si", 0.5, 0.25, 0.1729], ["Si", 0.75, 0.0, 0.1729], ["Si", 0.5, 0.75, 0.1729], ["Si", 0.75, 0.5, 0.1729], ["Si", 0.125, 0.125, 0.1297], ["Si", 0.375, 0.375, 0.1297], ["Si", 0.125, 0.625, 0.1297], ["Si", 0.375, 0.875, 0.1297], ["Si", 0.625, 0.125, 0.1297], ["Si", 0.875, 0.375, 0.1297], ["Si", 0.625, 0.625, 0.1297], ["Si", 0.875, 0.875, 0.1297], ["Si", 0.0003, 0.998, 0.0855], ["Si", 0.2474, 0.2565, 0.0864], ["Si", 0.9962, 0.5022, 0.0869], ["Si", 0.2573, 0.7415, 0.0851], ["Si", 0.4976, 0.0, 0.085], ["Si", 0.7514, 0.2528, 0.0864], ["Si", 0.4968, 0.4999, 0.0841], ["Si", 0.7465, 0.759, 0.0866], ["Si", 0.1164, 0.3764, 0.0429], ["Si", 0.3802, 0.1394, 0.0441], ["Si", 0.1232, 0.8602, 0.0437], ["Si", 0.3756, 0.6165, 0.0351], ["Si", 0.6256, 0.3751, 0.0419], ["Si", 0.8758, 0.1281, 0.0434], ["Si", 0.6269, 0.8817, 0.0398], ["Si", 0.8783, 0.639, 0.0458], ["Si", 0.0185, 0.2284, 0.9983], ["Si", 0.2567, 0.0549, 0.9921], ["Si", 0.0179, 0.7339, 0.9967], ["Si", 0.2099, 0.5101, 0.9945], ["Si", 0.5163, 0.2382, 0.9972], ["Si", 0.7317, 0.0361, 0.9979], ["Si", 0.5311, 0.7305, 0.9962], ["Si", 0.7426, 0.5238, 0.0076], ["O", 0.9491, 0.7755, 0.8307], ["Sn", 0.8272, 0.1778, 0.5362], ["O", 0.0398, 0.9935, 0.6547], ["Sn", 0.3522, 0.2332, 0.6228], ["O", 0.8488, 0.9934, 0.5679], ["O", 0.4478, 0.924, 0.7648], ["O", 0.1303, 0.1026, 0.8181], ["O", 0.1109, 0.3545, 0.5612], ["O", 0.7971, 0.3133, 0.5774], ["O", 0.442, 0.2969, 0.958], ["Al", 0.5471, 0.4968, 0.879], ["O", 0.6264, 0.4474, 0.7533], ["Al", 0.897, 0.9125, 0.9205], ["O", 0.0094, 0.1298, 0.534], ["O", 0.1151, 0.6237, 0.985], ["O", 0.5266, 0.245, 0.6346], ["O", 0.1217, 0.1178, 0.4448], ["O", 0.6918, 0.8252, 0.8045], ["Sn", 0.1433, 0.833, 0.8588], ["O", 0.8282, 0.4872, 0.9655], ["O", 0.621, 0.1287, 0.823], ["O", 0.7603, 0.5588, 0.7025], ["Sn", 0.8703, 0.8487, 0.7784], ["Sn", 0.8345, 0.3371, 0.9134], ["O", 0.4853, 0.0053, 0.6893], ["Al", 0.2471, 0.9538, 0.5883], ["Sn", 0.1405, 0.622, 0.7137], ["Sn", 0.3421, 0.7636, 0.7765], ["O", 0.2782, 0.7545, 0.8976], ["O", 0.5502, 0.4316, 0.8284], ["O", 0.227, 0.5786, 0.7682], ["O", 0.5478, 0.9719, 0.8898], ["O", 0.2619, 0.2649, 0.4829], ["O", 0.5117, 0.4433, 0.5632], ["O", 0.6298, 0.119, 0.4411], ["O", 0.1382, 0.6397, 0.4402], ["Sn", 0.1126, 0.2978, 0.7031], ["O", 0.9781, 0.9329, 0.4763], ["O", 0.8006, 0.1852, 0.6581], ["Sn", 0.8086, 0.1414, 0.8323], ["O", 0.7262, 0.0114, 0.7073], ["O", 0.5492, 0.2074, 0.7265], ["O", 0.9232, 0.3752, 0.706], ["O", 0.1117, 0.8599, 0.5834], ["O", 0.6036, 0.9967, 0.6183], ["O", 0.2975, 0.4956, 0.5246], ["O", 0.9679, 0.5099, 0.619], ["Al", 0.0679, 0.1261, 0.8717], ["O", 0.9973, 0.9165, 0.7351], ["O", 0.6218, 0.1346, 0.9825], ["O", 0.4544, 0.9858, 0.478], ["O", 0.9799, 0.8043, 0.9539], ["Sn", 0.0117, 0.6996, 0.6086], ["O", 0.0098, 0.1564, 0.7288], ["O", 0.3081, 0.9111, 0.6397], ["O", 0.2124, 0.0035, 0.5274], ["O", 0.2148, 0.4307, 0.9508], ["O", 0.9517, 0.2687, 0.9544], ["Sn", 0.5843, 0.2844, 0.7839], ["O", 0.6474, 0.6285, 0.9811], ["O", 0.3033, 0.9663, 0.8623], ["O", 0.2174, 0.9195, 0.0078], ["O", 0.045, 0.29, 0.6416], ["Sn", 0.3881, 0.8937, 0.9144], ["O", 0.8199, 0.2388, 0.4752], ["O", 0.4402, 0.6684, 0.6126], ["O", 0.438, 0.219, 0.8761], ["O", 0.6988, 0.4502, 0.6315], ["O", 0.7657, 0.7922, 0.7301], ["Sn", 0.3205, 0.3404, 0.9106], ["Al", 0.0721, 0.0456, 0.7666], ["Al", 0.1336, 0.4897, 0.5316], ["O", 0.2025, 0.206, 0.8882], ["O", 0.7907, 0.5776, 0.7999], ["Al", 0.6743, 0.4303, 0.5757], ["O", 0.1273, 0.6411, 0.858], ["O", 0.8683, 0.7479, 0.6438], ["O", 0.2474, 0.4353, 0.8451], ["Sn", 0.5784, 0.537, 0.6793], ["Sn", 0.4864, 0.8447, 0.6194], ["O", 0.91, 0.029, 0.7952], ["Sn", 0.5882, 0.8658, 0.7243], ["Sn", 0.429, 0.3578, 0.5101], ["O", 0.7388, 0.5403, 0.5431], ["O", 0.3365, 0.0336, 0.9494], ["O", 0.5168, 0.6956, 0.7521], ["O", 0.5749, 0.7716, 0.67], ["Sn", 0.3072, 0.1352, 0.8381], ["O", 0.8042, 0.9838, 0.8723], ["O", 0.0312, 0.4931, 0.4894], ["O", 0.9321, 0.75, 0.5505], ["O", 0.7765, 0.2886, 0.7903], ["O", 0.3985, 0.1946, 0.788], ["Sn", 0.9605, 0.5905, 0.834], ["Al", 0.6852, 0.9795, 0.5699], ["O", 0.2652, 0.7662, 0.7181], ["O", 0.6113, 0.6145, 0.4456], ["Sn", 0.1847, 0.1923, 0.5403], ["Al", 0.3453, 0.9158, 0.5091], ["Sn", 0.7564, 0.7116, 0.5382], ["O", 0.6624, 0.4432, 0.9127], ["O", 0.7139, 0.2135, 0.8911], ["Al", 0.2906, 0.5918, 0.8637], ["O", 0.6633, 0.1012, 0.5358], ["O", 0.7878, 0.7808, 0.9093], ["Al", 0.5773, 0.136, 0.8786], ["Al", 0.1765, 0.4392, 0.7935], ["O", 0.2876, 0.2122, 0.6845], ["O", 0.0076, 0.4588, 0.7947], ["O", 0.1537, 0.5844, 0.5805], ["O", 0.0422, 0.9695, 0.8911], ["Sn", 0.358, 0.5425, 0.5825], ["Sn", 0.6752, 0.8534, 0.8653], ["O", 0.2233, 0.1155, 0.6001], ["O", 0.9678, 0.6545, 0.7321], ["O", 0.6225, 0.6478, 0.8692], ["O", 0.1862, 0.8434, 0.7986], ["O", 0.3659, 0.2381, 0.5542], ["Sn", 0.9038, 0.0506, 0.6905], ["O", 0.4006, 0.5104, 0.8998], ["O", 0.886, 0.51, 0.8861], ["O", 0.4947, 0.7876, 0.9503], ["O", 0.8117, 0.9949, 0.958], ["O", 0.1531, 0.4716, 0.6791], ["O", 0.6, 0.3145, 0.4937], ["O", 0.402, 0.6617, 0.8267], ["O", 0.1888, 0.3166, 0.7593], ["Sn", 0.7532, 0.6056, 0.9202], ["Sn", 0.3826, 0.105, 0.7304], ["O", 0.4195, 0.4463, 0.455], ["Al", 0.1163, 0.4297, 0.6181], ["Sn", 0.1721, 0.8991, 0.6844], ["Sn", 0.8303, 0.4505, 0.7532], ["O", 0.7574, 0.7759, 0.4798], ["O", 0.2163, 0.0197, 0.7348], ["Sn", 0.8636, 0.3635, 0.6417], ["Sn", 0.6209, 0.1241, 0.6682], ["Al", 0.8476, 0.6919, 0.6946], ["O", 0.1325, 0.1367, 0.9833], ["O", 0.9406, 0.2255, 0.8682], ["O", 0.3865, 0.8936, 0.5639], ["O", 0.1189, 0.7289, 0.6602], ["O", 0.6387, 0.8229, 0.5657], ["O", 0.2872, 0.406, 0.6179], ["Sn", 0.5985, 0.5955, 0.7969], ["O", 0.2892, 0.7956, 0.4778], ["Sn", 0.0032, 0.9348, 0.539]]}, "structure_after_r2scan": {"lattice_angstrom": [[10.88, 0.0, 0.0], [0.0, 10.88, 0.0], [0.0, 0.0, 31.461]], "sites_fractional": [["Si", 0.0218, 0.0112, 0.4337], ["Si", 0.223, 0.2244, 0.4331], ["Si", 0.0375, 0.5297, 0.438], ["Si", 0.2444, 0.7432, 0.4347], ["Si", 0.5128, 0.0183, 0.4355], ["Si", 0.6779, 0.2491, 0.4574], ["Si", 0.5157, 0.5163, 0.4241], ["Si", 0.7196, 0.7171, 0.4309], ["Si", 0.1254, 0.3779, 0.3926], ["Si", 0.3747, 0.1258, 0.3912], ["Si", 0.1303, 0.8771, 0.388], ["Si", 0.3752, 0.6344, 0.3861], ["Si", 0.6384, 0.3646, 0.391], ["Si", 0.8827, 0.1127, 0.3878], ["Si", 0.6193, 0.8725, 0.3919], ["Si", 0.8787, 0.6195, 0.3935], ["Si", 0.9996, 0.2529, 0.3477], ["Si", 0.2532, 0.0029, 0.3457], ["Si", 0.9984, 0.7488, 0.3476], ["Si", 0.2498, 0.4993, 0.3465], ["Si", 0.5011, 0.2507, 0.3475], ["Si", 0.746, 0.9962, 0.3474], ["Si", 0.5014, 0.7553, 0.3445], ["Si", 0.7565, 0.4971, 0.3476], ["Si", 0.125, 0.125, 0.3026], ["Si", 0.375, 0.375, 0.3026], ["Si", 0.125, 0.625, 0.3026], ["Si", 0.375, 0.875, 0.3026], ["Si", 0.625, 0.125, 0.3026], ["Si", 0.875, 0.375, 0.3026], ["Si", 0.625, 0.625, 0.3026], ["Si", 0.875, 0.875, 0.3026], ["Si", 0.0, 0.0, 0.2594], ["Si", 0.25, 0.25, 0.2594], ["Si", 0.0, 0.5, 0.2594], ["Si", 0.25, 0.75, 0.2594], ["Si", 0.5, 0.0, 0.2594], ["Si", 0.75, 0.25, 0.2594], ["Si", 0.5, 0.5, 0.2594], ["Si", 0.75, 0.75, 0.2594], ["Si", 0.125, 0.375, 0.2161], ["Si", 0.375, 0.125, 0.2161], ["Si", 0.125, 0.875, 0.2161], ["Si", 0.375, 0.625, 0.2161], ["Si", 0.625, 0.375, 0.2161], ["Si", 0.875, 0.125, 0.2161], ["Si", 0.625, 0.875, 0.2161], ["Si", 0.875, 0.625, 0.2161], ["Si", 0.0, 0.25, 0.1729], ["Si", 0.25, 0.0, 0.1729], ["Si", 0.0, 0.75, 0.1729], ["Si", 0.25, 0.5, 0.1729], ["Si", 0.5, 0.25, 0.1729], ["Si", 0.75, 0.0, 0.1729], ["Si", 0.5, 0.75, 0.1729], ["Si", 0.75, 0.5, 0.1729], ["Si", 0.125, 0.125, 0.1297], ["Si", 0.375, 0.375, 0.1297], ["Si", 0.125, 0.625, 0.1297], ["Si", 0.375, 0.875, 0.1297], ["Si", 0.625, 0.125, 0.1297], ["Si", 0.875, 0.375, 0.1297], ["Si", 0.625, 0.625, 0.1297], ["Si", 0.875, 0.875, 0.1297], ["Si", 0.002, 0.9962, 0.0849], ["Si", 0.2452, 0.2584, 0.0876], ["Si", 0.9901, 0.5073, 0.0875], ["Si", 0.2524, 0.7457, 0.0842], ["Si", 0.4982, 0.9983, 0.0858], ["Si", 0.7534, 0.2517, 0.0866], ["Si", 0.4957, 0.502, 0.0844], ["Si", 0.7454, 0.7595, 0.0863], ["Si", 0.11, 0.3796, 0.0458], ["Si", 0.3787, 0.1383, 0.047], ["Si", 0.1196, 0.8612, 0.0402], ["Si", 0.3717, 0.62, 0.0356], ["Si", 0.6299, 0.3794, 0.0433], ["Si", 0.8736, 0.1223, 0.0434], ["Si", 0.6243, 0.8797, 0.0394], ["Si", 0.8729, 0.6408, 0.0436], ["Si", 0.011, 0.2347, 0.0013], ["Si", 0.2515, 0.0639, 0.9941], ["Si", 0.0104, 0.7333, 0.9931], ["Si", 0.2042, 0.5138, 0.9988], ["Si", 0.5248, 0.2346, 0.0035], ["Si", 0.7324, 0.0282, 0.9967], ["Si", 0.5184, 0.7384, 0.9948], ["Si", 0.7337, 0.531, 0.0045], ["O", 0.9604, 0.7592, 0.8266], ["Sn", 0.8205, 0.1667, 0.5371], ["O", 0.0287, 0.9637, 0.6532], ["Sn", 0.3526, 0.2321, 0.6204], ["O", 0.8423, 0.9793, 0.5634], ["O", 0.4525, 0.9248, 0.7553], ["O", 0.1328, 0.1129, 0.8176], ["O", 0.1131, 0.3513, 0.5581], ["O", 0.792, 0.3105, 0.5756], ["O", 0.4542, 0.3047, 0.965], ["Al", 0.5237, 0.4291, 0.8795], ["O", 0.6173, 0.4353, 0.751], ["Al", 0.8758, 0.8966, 0.9151], ["O", 0.0055, 0.1238, 0.5365], ["O", 0.1106, 0.6231, 0.9835], ["O", 0.5288, 0.2411, 0.6289], ["O", 0.1195, 0.12, 0.446], ["O", 0.7046, 0.8875, 0.7918], ["Sn", 0.1366, 0.8116, 0.8607], ["O", 0.8156, 0.4985, 0.9614], ["O", 0.6143, 0.1257, 0.8234], ["O", 0.7501, 0.5601, 0.7025], ["Sn", 0.8841, 0.8622, 0.7792], ["Sn", 0.8294, 0.3328, 0.914], ["O", 0.4596, 0.0138, 0.6746], ["Al", 0.237, 0.9484, 0.591], ["Sn", 0.1412, 0.5998, 0.7115], ["Sn", 0.3584, 0.7665, 0.7774], ["O", 0.2628, 0.7929, 0.9042], ["O", 0.5402, 0.3922, 0.825], ["O", 0.211, 0.5274, 0.7623], ["O", 0.5522, 0.9996, 0.9017], ["O", 0.261, 0.2649, 0.4826], ["O", 0.5078, 0.4464, 0.5623], ["O", 0.6256, 0.1157, 0.4423], ["O", 0.1378, 0.6409, 0.4408], ["Sn", 0.1013, 0.2784, 0.6941], ["O", 0.9788, 0.9337, 0.4749], ["O", 0.793, 0.1722, 0.6507], ["Sn", 0.8065, 0.134, 0.8329], ["O", 0.7175, 0.0025, 0.7028], ["O", 0.5527, 0.1868, 0.7213], ["O", 0.9056, 0.3632, 0.7012], ["O", 0.1061, 0.8522, 0.5823], ["O", 0.6113, 0.9692, 0.617], ["O", 0.2982, 0.4996, 0.5244], ["O", 0.9641, 0.5027, 0.6157], ["Al", 0.0696, 0.1155, 0.8711], ["O", 0.0219, 0.9073, 0.7396], ["O", 0.6261, 0.134, 0.9852], ["O", 0.452, 0.9819, 0.4802], ["O", 0.9659, 0.7919, 0.9487], ["Sn", 0.0098, 0.6932, 0.6068], ["O", 0.9942, 0.1391, 0.7179], ["O", 0.2816, 0.8929, 0.6429], ["O", 0.209, 0.9973, 0.5282], ["O", 0.2121, 0.4222, 0.958], ["O", 0.9409, 0.2748, 0.9577], ["Sn", 0.5839, 0.2642, 0.7789], ["O", 0.6315, 0.6312, 0.9787], ["O", 0.325, 0.0093, 0.8584], ["O", 0.2128, 0.9243, 0.0043], ["O", 0.0344, 0.2798, 0.6343], ["Sn", 0.3834, 0.9273, 0.9127], ["O", 0.8155, 0.2317, 0.4771], ["O", 0.4404, 0.6701, 0.6163], ["O", 0.4442, 0.2448, 0.8802], ["O", 0.693, 0.452, 0.6292], ["O", 0.7993, 0.7938, 0.7269], ["Sn", 0.3132, 0.3082, 0.9262], ["Al", 0.0757, 0.0745, 0.7641], ["Al", 0.1343, 0.4883, 0.5293], ["O", 0.1937, 0.2091, 0.8918], ["O", 0.781, 0.5703, 0.7981], ["Al", 0.67, 0.4283, 0.573], ["O", 0.1306, 0.6082, 0.8549], ["O", 0.8659, 0.7345, 0.6418], ["O", 0.2381, 0.3772, 0.8296], ["Sn", 0.5765, 0.5417, 0.6772], ["Sn", 0.4659, 0.8526, 0.6314], ["O", 0.9212, 0.0418, 0.793], ["Sn", 0.6197, 0.8548, 0.733], ["Sn", 0.4245, 0.3577, 0.51], ["O", 0.7392, 0.5306, 0.5388], ["O", 0.3286, 0.0671, 0.9501], ["O", 0.5361, 0.699, 0.7613], ["O", 0.5644, 0.7706, 0.6786], ["Sn", 0.301, 0.1816, 0.8361], ["O", 0.7958, 0.9698, 0.8669], ["O", 0.0298, 0.4914, 0.4879], ["O", 0.9338, 0.7395, 0.5479], ["O", 0.7728, 0.2762, 0.7861], ["O", 0.3975, 0.1972, 0.7819], ["Sn", 0.9522, 0.5733, 0.8321], ["Al", 0.6769, 0.9596, 0.5656], ["O", 0.2608, 0.7472, 0.7225], ["O", 0.6148, 0.6137, 0.4454], ["Sn", 0.182, 0.1855, 0.5388], ["Al", 0.3463, 0.9105, 0.5127], ["Sn", 0.7602, 0.7011, 0.5316], ["O", 0.649, 0.417, 0.9154], ["O", 0.7175, 0.2081, 0.8889], ["Al", 0.2794, 0.5273, 0.8488], ["O", 0.6541, 0.0976, 0.5394], ["O", 0.7698, 0.7634, 0.8991], ["Al", 0.5731, 0.1433, 0.8795], ["Al", 0.146, 0.3975, 0.7843], ["O", 0.2848, 0.2146, 0.6813], ["O", 0.9863, 0.4352, 0.793], ["O", 0.1519, 0.5804, 0.5801], ["O", 0.0327, 0.9576, 0.8859], ["Sn", 0.3578, 0.5485, 0.5825], ["Sn", 0.6372, 0.8619, 0.8581], ["O", 0.2214, 0.112, 0.6003], ["O", 0.9669, 0.6166, 0.7291], ["O", 0.5929, 0.5884, 0.866], ["O", 0.2084, 0.8291, 0.8043], ["O", 0.3631, 0.2344, 0.5532], ["Sn", 0.8891, 0.0351, 0.6817], ["O", 0.3695, 0.467, 0.8925], ["O", 0.8678, 0.4979, 0.8821], ["O", 0.4732, 0.805, 0.9521], ["O", 0.8043, 0.9847, 0.9551], ["O", 0.1451, 0.4527, 0.6745], ["O", 0.5955, 0.3094, 0.495], ["O", 0.3864, 0.6161, 0.8174], ["O", 0.1492, 0.266, 0.7544], ["Sn", 0.7215, 0.594, 0.9135], ["Sn", 0.3825, 0.0962, 0.7259], ["O", 0.4215, 0.4477, 0.4554], ["Al", 0.113, 0.4235, 0.6138], ["Sn", 0.1565, 0.883, 0.6911], ["Sn", 0.8225, 0.4446, 0.7504], ["O", 0.7765, 0.7697, 0.4746], ["O", 0.2156, 0.0213, 0.733], ["Sn", 0.8559, 0.3582, 0.6372], ["Sn", 0.6146, 0.1123, 0.6615], ["Al", 0.8555, 0.6786, 0.6931], ["O", 0.1294, 0.1492, 0.9861], ["O", 0.9408, 0.216, 0.8694], ["O", 0.3813, 0.8944, 0.5692], ["O", 0.1116, 0.7147, 0.662], ["O", 0.6358, 0.8093, 0.5536], ["O", 0.2873, 0.4051, 0.615], ["Sn", 0.5815, 0.5631, 0.8014], ["O", 0.2901, 0.7902, 0.4806], ["Sn", 0.0015, 0.927, 0.5369]]}, "definitions": "The barrier for holes is the channel's valence edge less the insulator's, and that for electrons is the insulator's conduction edge less the channel's. By our own rule, the glass's valence edge passes over one filled level for every 20 anions, which in oxides usually puts it 0.2 to 0.7 eV under the highest, and with nitrogen can put it further. Its conduction edge passes over up to as many empty levels that are spread over fewer than ten atoms.", "notes_on_the_results": {"why_null": "Most of this design's stacks have no gap, so charge can cross their interfaces and pin the line-up. The mean barriers are left null, as are those of each stack with no gap."}, "run_times": ["r²SCAN and HSE06 on the channel's crystal in our DFT code (8 atoms): 26 s on 16 vCPUs (Intel Xeon).", "melt, quench and vibrations of the glass with PET-MAD, 6 runs (114 atoms): 1,437 to 2,734 s each on 4 vCPUs (AMD EPYC, Intel Xeon).", "r²SCAN relaxation of the glass in our DFT code, 6 runs (114 atoms): 235 to 470 s each on 16 vCPUs (AMD EPYC, Intel Xeon).", "levels of the glass in our DFT code, once with HSE06 and twice with dielectric-dependent PBE0, 6 runs (114 atoms): 297 to 503 s each on 16 vCPUs (AMD EPYC, Intel Xeon).", "melt and quench of the insulator on the channel with PET-MAD, 10 runs (235 atoms): 622 to 3,189 s each on 16 vCPUs (AMD EPYC, Intel Xeon).", "r²SCAN relaxation of the stack in our DFT code, 10 runs (235 atoms): 167 to 335 s each on 16 vCPUs (AMD EPYC, Intel Xeon)."]}